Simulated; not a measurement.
{"material": "amorphous SiO₂/largely crystalline HfO₂ with an oxide layer of 75% Ba and 25% Cs", "family": "dipole layers between amorphous silica and largely crystalline hafnia", "design": {"dopant": "Ba", "codopant": "Cs", "share": 25}, "added_cations_1e14_per_cm2": {"Ba": 5.44, "Cs": 1.81}, "method": "Learned potentials made this structure. NEP89 quenched the two films, and PET-MAD relaxed them, and then, with every mass set to 25 u, melted the middle of the stack at 5000 K, held it at 3200 K for 4.5 ps, cooled it to 1400 K in 9 ps and then to 100 K, and relaxed it. r²SCAN at 500 eV (PAW, Γ point, dipole correction) then relaxed it for up to 12 steps, towards 0.12 eV/Å. Atoms tagged 0 stayed where the potentials put them, and those tagged 2 moved as one body. The undoped stacks' and crystalline oxides' values were calculated beforehand in the DFT code, with the same PAW files. A threshold shift is the vacuum step of a blank, which is the same stack with a layer of HfO₂, less this stack's.", "check_against_measurements": "This method missed its check: for six elements, differences between mean shifts were 0.32 V off, where 0.25 was allowed and predicting no change gives 0.44. That supports a large change's direction, and not its size. The other quantities are unchecked. No measured shift was compared for Ba. No measured shift was compared for Cs.", "limits": "There is no silicon channel, gate metal or fixed charge, and the layer was put at the interface by hand. The potentials have no explicit long-range electrostatics. PET-MAD's energies favour large dipoles more than r²SCAN's do, so it probably exaggerates differences between layers. The slab's free faces can set its gap. The melt's height is fixed by an assumed volume for each oxide, which the added thickness mostly repeats.", "note": "This is one small glass. Its step scatters from glass to glass by 0.6 to 1.2 V, depending on the layer, so only the mean of many is a prediction. A state's shares are as the DFT code divides it among the atoms, and another division would give other shares.", "zero_of_the_shifts": "The blank only adds HfO₂ to HfO₂, which should shift nothing, yet its vacuum step lies 0.26 ± 0.05 V from that of the stack with no layer, for an unknown cause. So the zero of these shifts is unsure by about that much, and those from the blank were mostly more negative than the measured ones.", "threshold_shift_of_all_cells_V": {"mean": -1.542, "standard_error": 0.089, "cells": 127, "mean_from_the_stack_with_no_layer": -1.273}, "r2SCAN": {"vacuum_step_hafnia_less_silica_eV": -0.258, "slab_gap_eV": 3.946, "highest_filled_state_shares": {"O": 0.92, "Si": 0.0, "Hf": 0.05, "Ba": 0.02, "Cs": 0.0}, "lowest_empty_state_shares": {"O": 0.57, "Si": 0.08, "Hf": 0.04, "Ba": 0.28, "Cs": 0.04}, "threshold_shift_V": -1.164, "largest_force_left_eV_per_angstrom": 0.041, "dopants": {"Ba": {"effective_coordination_number": 4.91, "oxygen_bond_angstrom": 2.649, "share_of_its_oxygens_on_Si": 0.33, "share_of_its_oxygens_on_Hf": 0.67}, "Cs": {"effective_coordination_number": 6.5, "oxygen_bond_angstrom": 3.143, "share_of_its_oxygens_on_Si": 0.67, "share_of_its_oxygens_on_Hf": 0.4}}, "Si_O_Si_bridges": 45, "oxygens_on_one_Si": 6, "O_O_bonds": 0}, "structure_from_the_learned_potentials": {"cell_angstrom": [10.5, 10.5, 30.0], "elements": "O O Si O O O O O O Si Si O Si Si Si O O O Si O O O Si O O O Si Si O O Si O O O Si O Si O O Si O O O O O Si O Si O Si Si O O Si Si Si O O O O O Si O O O O Si Si O O O O Hf Hf O Hf O O Hf O Hf O O Hf Hf O Hf O Hf O O O O O O Hf O O O O O Hf O Hf O O Hf Hf O O Hf O O O O O O O O O Hf O O O O Hf O O Hf Hf Hf O O Hf O Hf Hf O O O O O Hf O O Ba O Ba Cs O Ba O O O Cs O Ba Ba Ba", "tags": "100001000111110101000100000111101001000111011101100111001001000100101010111212121111222121222211111122111121212122212122121122121111222222221122111111111111111", "positions_angstrom": [[5.37, 3.816, 10.143], [2.27, 1.735, 8.389], [4.449, 5.534, 6.191], [8.019, 7.15, 5.199], [8.524, 3.012, 6.423], [10.342, 5.511, 10.352], [5.318, 6.712, 5.45], [0.569, 9.319, 8.639], [6.514, 10.289, 7.689], [2.938, 0.795, 9.52], [2.242, 8.199, 11.836], [5.836, 8.681, 9.75], [8.092, 1.115, 11.829], [0.585, 1.592, 11.489], [6.81, 8.898, 8.506], [7.68, 10.312, 12.577], [5.598, 1.404, 5.826], [8.334, 9.031, 9.127], [6.651, 0.181, 6.091], [6.735, 7.722, 7.396], [9.37, 0.597, 7.842], [5.087, 2.305, 12.228], [8.494, 4.187, 7.536], [1.124, 5.967, 8.314], [9.398, 8.479, 6.89], [2.342, 7.92, 7.168], [1.857, 1.486, 6.801], [9.794, 3.99, 10.173], [4.396, 1.253, 10.046], [2.828, 6.836, 12.569], [8.183, 3.951, 12.799], [7.057, 4.287, 8.236], [6.607, 4.363, 13.069], [2.818, 5.676, 6.097], [5.484, 4.293, 8.581], [4.667, 3.118, 14.622], [4.62, 2.615, 6.324], [8.17, 0.663, 5.654], [8.886, 5.684, 7.12], [5.039, 8.119, 11.048], [1.474, 9.162, 12.802], [4.636, 6.559, 10.675], [1.88, 10.378, 6.569], [3.626, 8.955, 11.306], [0.448, 3.035, 10.752], [1.275, 6.086, 9.91], [4.791, 5.529, 7.786], [5.165, 3.61, 13.22], [5.839, 8.107, 12.396], [1.972, 9.331, 7.802], [1.638, 6.504, 6.848], [8.499, 4.12, 11.171], [9.627, 0.888, 11.194], [3.556, 5.748, 11.575], [9.27, 1.555, 6.519], [6.573, 7.714, 5.777], [1.43, 7.579, 10.535], [0.367, 1.914, 6.242], [4.869, 4.063, 5.591], [7.033, 1.657, 10.639], [4.868, 2.918, 7.925], [9.285, 6.987, 6.237], [3.149, 9.836, 8.794], [4.087, 4.689, 12.639], [9.59, 3.572, 8.564], [6.321, 9.27, 5.304], [5.523, 2.245, 10.655], [9.541, 9.507, 8.146], [1.892, 0.826, 10.773], [3.066, 2.214, 6.004], [2.473, 5.165, 10.513], [0.346, 6.641, 5.846], [4.903, 4.74, 20.623], [8.171, 4.223, 20.62], [8.977, 7.757, 20.199], [3.141, 0.65, 23.264], [6.677, 0.505, 21.202], [8.39, 9.742, 22.785], [4.914, 9.866, 20.677], [6.639, 7.337, 24.799], [0.886, 8.058, 16.789], [8.608, 2.408, 20.096], [8.076, 10.339, 18.922], [6.946, 1.548, 19.218], [10.14, 5.898, 23.275], [3.136, 4.524, 24.749], [8.394, 3.233, 24.372], [2.813, 7.451, 17.157], [4.892, 8.485, 24.37], [4.947, 0.744, 19.18], [1.392, 7.014, 22.983], [4.889, 1.768, 22.979], [4.891, 7.016, 22.981], [3.138, 9.774, 24.732], [6.366, 8.58, 20.41], [8.255, 9.517, 20.688], [1.157, 2.698, 19.61], [10.181, 10.406, 20.988], [0.423, 9.849, 16.331], [1.022, 8.055, 19.163], [10.139, 7.336, 24.798], [3.141, 5.897, 23.276], [3.072, 0.438, 21.168], [1.592, 4.247, 20.665], [3.322, 2.663, 17.484], [10.172, 5.239, 21.056], [6.64, 5.9, 23.272], [3.04, 1.802, 19.134], [10.144, 2.083, 24.792], [4.671, 5.843, 18.926], [8.391, 8.488, 24.37], [7.156, 5.875, 16.106], [8.396, 4.492, 22.792], [1.395, 1.768, 22.973], [1.386, 9.74, 22.785], [6.244, 3.447, 19.847], [6.643, 9.78, 24.742], [3.403, 8.529, 20.191], [4.896, 9.741, 22.786], [10.145, 4.526, 24.75], [1.517, 9.686, 20.472], [3.14, 2.08, 24.799], [6.665, 5.619, 21.189], [7.385, 2.087, 17.439], [4.886, 4.49, 22.793], [4.89, 3.233, 24.374], [0.407, 7.092, 15.139], [6.641, 4.527, 24.744], [2.95, 6.921, 19.07], [8.955, 6.335, 15.339], [10.095, 6.448, 19.301], [3.086, 5.793, 21.115], [8.389, 7.017, 22.981], [10.142, 0.649, 23.266], [6.64, 2.086, 24.795], [1.391, 8.484, 24.37], [6.64, 0.651, 23.267], [3.143, 7.334, 24.801], [10.14, 9.778, 24.74], [8.392, 1.768, 22.979], [1.809, 0.204, 18.85], [3.467, 3.296, 20.526], [1.393, 3.232, 24.371], [1.391, 4.488, 22.79], [8.17, 7.852, 14.533], [9.803, 9.899, 14.062], [0.981, 1.642, 13.034], [3.228, 0.617, 13.311], [8.579, 7.523, 11.607], [8.551, 5.18, 18.959], [6.939, 7.175, 18.436], [9.672, 6.99, 17.351], [9.04, 4.886, 13.793], [1.461, 5.478, 19.034], [1.939, 4.3, 15.312], [8.295, 2.338, 12.958], [10.063, 1.328, 18.04], [5.664, 3.743, 16.897], [5.673, 7.311, 14.618]]}, "structure_after_r2SCAN": {"cell_angstrom": [10.5, 10.5, 30.0], "elements": "O O Si O O O O O O Si Si O Si Si Si O O O Si O O O Si O O O Si Si O O Si O O O Si O Si O O Si O O O O O Si O Si O Si Si O O Si Si Si O O O O O Si O O O O Si Si O O O O Hf Hf O Hf O O Hf O Hf O O Hf Hf O Hf O Hf O O O O O O Hf O O O O O Hf O Hf O O Hf Hf O O Hf O O O O O O O O O Hf O O O O Hf O O Hf Hf Hf O O Hf O Hf Hf O O O O O Hf O O Ba O Ba Cs O Ba O O O Cs O Ba Ba Ba", "tags": "100001000111110101000100000111101001000111011101100111001001000100101010111212121111222121222211111122111121212122212122121122121111222222221122111111111111111", "positions_angstrom": [[5.423, 3.757, 10.133], [2.27, 1.735, 8.389], [4.449, 5.534, 6.191], [8.019, 7.15, 5.199], [8.524, 3.012, 6.423], [10.378, 5.419, 10.375], [5.318, 6.712, 5.45], [0.569, 9.319, 8.639], [6.514, 10.289, 7.689], [2.948, 0.788, 9.518], [2.268, 8.11, 11.822], [5.859, 8.633, 9.765], [8.123, 0.924, 11.759], [0.584, 1.483, 11.498], [6.81, 8.898, 8.506], [7.762, 10.092, 12.481], [5.598, 1.404, 5.826], [8.334, 9.028, 9.119], [6.651, 0.181, 6.091], [6.735, 7.722, 7.396], [9.37, 0.597, 7.842], [5.106, 2.198, 12.19], [8.494, 4.187, 7.536], [1.124, 5.967, 8.314], [9.398, 8.479, 6.89], [2.342, 7.92, 7.168], [1.857, 1.486, 6.801], [9.813, 3.907, 10.181], [4.423, 1.225, 9.981], [2.846, 6.739, 12.527], [8.194, 3.742, 12.738], [7.057, 4.287, 8.236], [6.638, 4.211, 13.046], [2.818, 5.676, 6.097], [5.484, 4.293, 8.581], [4.651, 3.013, 14.58], [4.62, 2.615, 6.324], [8.17, 0.663, 5.654], [8.886, 5.684, 7.12], [5.066, 8.038, 11.068], [1.477, 9.049, 12.796], [4.647, 6.494, 10.622], [1.88, 10.378, 6.569], [3.651, 8.881, 11.311], [0.445, 2.938, 10.772], [1.296, 6.013, 9.912], [4.791, 5.529, 7.786], [5.173, 3.496, 13.183], [5.839, 7.944, 12.428], [1.972, 9.331, 7.802], [1.638, 6.504, 6.848], [8.484, 3.987, 11.122], [9.657, 0.767, 11.11], [3.584, 5.668, 11.536], [9.27, 1.555, 6.519], [6.573, 7.714, 5.777], [1.459, 7.511, 10.51], [0.367, 1.914, 6.242], [4.869, 4.063, 5.591], [7.044, 1.509, 10.596], [4.868, 2.918, 7.925], [9.285, 6.987, 6.237], [3.149, 9.836, 8.794], [4.156, 4.615, 12.584], [9.59, 3.572, 8.564], [6.321, 9.27, 5.304], [5.564, 2.17, 10.622], [9.541, 9.507, 8.146], [1.93, 0.783, 10.784], [3.066, 2.214, 6.004], [2.506, 5.077, 10.469], [0.346, 6.641, 5.846], [4.981, 3.76, 20.574], [8.265, 3.279, 20.561], [9.053, 6.801, 20.171], [3.225, -0.384, 23.227], [6.756, -0.46, 21.153], [8.475, 8.708, 22.748], [5.004, 8.888, 20.657], [6.723, 6.302, 24.761], [0.986, 7.372, 16.849], [8.643, 1.455, 20.06], [8.155, 9.398, 18.874], [6.982, 0.592, 19.146], [10.224, 4.863, 23.238], [3.221, 3.489, 24.712], [8.478, 2.199, 24.334], [2.892, 6.633, 17.175], [4.976, 7.45, 24.332], [5.022, -0.251, 19.132], [1.476, 5.98, 22.946], [4.973, 0.734, 22.941], [4.975, 5.982, 22.943], [3.222, 8.74, 24.695], [6.461, 7.619, 20.39], [8.349, 8.576, 20.647], [1.273, 1.75, 19.54], [10.269, 9.462, 20.956], [0.484, 9.145, 16.343], [1.112, 7.11, 19.188], [10.223, 6.302, 24.761], [3.225, 4.863, 23.238], [3.166, -0.53, 21.128], [1.681, 3.286, 20.615], [3.523, 1.714, 17.43], [10.248, 4.266, 20.993], [6.724, 4.866, 23.235], [3.159, 0.839, 19.068], [10.228, 1.049, 24.754], [4.736, 4.88, 18.871], [8.475, 7.453, 24.333], [7.253, 5.297, 15.996], [8.48, 3.458, 22.755], [1.479, 0.733, 22.936], [1.47, 8.705, 22.748], [6.308, 2.506, 19.724], [6.727, 8.745, 24.704], [3.495, 7.56, 20.181], [4.98, 8.706, 22.749], [10.229, 3.492, 24.712], [1.617, 8.742, 20.452], [3.225, 1.046, 24.761], [6.748, 4.622, 21.139], [7.397, 1.138, 17.362], [4.97, 3.456, 22.755], [4.974, 2.199, 24.336], [0.559, 6.448, 15.18], [6.725, 3.492, 24.706], [3.028, 5.977, 19.05], [9.052, 5.891, 15.309], [10.176, 5.52, 19.248], [3.165, 4.806, 21.066], [8.473, 5.982, 22.944], [10.227, -0.386, 23.228], [6.725, 1.052, 24.757], [1.475, 7.449, 24.332], [6.725, -0.384, 23.229], [3.227, 6.3, 24.764], [10.224, 8.743, 24.703], [8.476, 0.733, 22.941], [1.902, -0.76, 18.808], [3.556, 2.317, 20.472], [1.477, 2.198, 24.334], [1.475, 3.454, 22.753], [8.27, 7.454, 14.564], [9.786, 9.584, 14.146], [0.948, 1.492, 13.047], [3.224, 0.492, 13.328], [8.547, 7.368, 11.575], [8.658, 4.225, 18.869], [7.012, 6.237, 18.436], [9.752, 6.26, 17.35], [9.14, 4.576, 13.714], [1.54, 4.529, 18.975], [1.906, 3.698, 15.635], [8.267, 2.134, 12.894], [10.128, 0.459, 18.08], [5.834, 2.988, 16.88], [5.761, 6.793, 14.59]]}, "run_times": ["melt and quench of 2 cells with the learned potential PET-MAD, 64 runs (159 atoms): 1,975 to 6,452 s each on 4 vCPUs (AMD EPYC, Intel Xeon).", "r²SCAN relaxation, 127 runs (159 atoms): 155 to 1,009 s each on 16 vCPUs (AMD EPYC, Intel Xeon).", "HSE06 single point, 4 runs (159 atoms): 439 to 896 s each on 16 vCPUs (AMD EPYC, Intel Xeon).", "r²SCAN relaxation (159 atoms): 468 s on 16 vCPUs (AMD EPYC)."]}